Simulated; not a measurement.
{"formula": "Ba4Nb3O12", "space_group": "P6_3mc", "property": "electric field gradients and quadrupole couplings", "method": {"name": "r²SCAN", "program": "dft", "known_error": "In our tests on 74 crystals, none a known magnet or with a U, 83 quadrupole couplings lay typically 10% from the measured ones, but small ones can be far off, and in four salts with nearly degenerate d orbitals Fe's Mössbauer splittings were mostly 1.6 to 3 times too large."}, "notes": ["The gradients are for atoms at rest. Vzz is the tensor's principal value of largest size. A coupling is the size of eQVzz/h, for the isotope's tabulated quadrupole moment Q (Stone, IAEA, INDC(NDS)-0833, 2021). A site's number counts its element's sites in the structure's order.", "The gradients are those of the magnetic state, whose order, uneven filling of the orbitals or slight distortion can give a site a gradient or an asymmetry that the structure's symmetry forbids. Where it makes a site's atoms differ, the largest is given. An NQR line leaves out the hyperfine field of that order, which would split it.", "The remaining notes are on the crystal's structure and ground state.", "Without a U, r²SCAN can turn an insulating oxide or halide with moments into a metal.", "r²SCAN can give a metal moments that are too large, or that the real one lacks, and can choose the wrong order."], "caution": "The crystal's structure or ground state is in some doubt; see the notes after the results.", "structure": {"cell": {"a": 5.837, "c": 19.18}, "sites": [["Ba", "2a", 0, 0, 0], ["Ba", "2b", "1/3", "2/3", 0.137], ["Ba", "2b", "1/3", "2/3", 0.362], ["Ba", "2b", "1/3", "2/3", 0.7364], ["Nb", "2a", 0, 0, 0.295], ["Nb", "2b", "1/3", "2/3", 0.5569], ["Nb", "2b", "1/3", "2/3", 0.9284], ["O", "6c", 0.1632, 0.8368, 0.2509], ["O", "6c", 0.1701, 0.8299, 0.8689], ["O", "6c", 0.1765, 0.8235, 0.6073], ["O", "6c", 0.4974, 0.5026, 0.9859]], "relaxed_in": "r²SCAN", "starting_structure": "a calculated one from the Materials Project"}, "values": {"sites": {"Ba1": {"Vzz_1e21_V_per_m2": -3.24, "asymmetry": 0.0, "isotope": "137Ba", "quadrupole_coupling_size_MHz": 18.5, "highest_NQR_line_MHz": 9.25}, "Ba2": {"Vzz_1e21_V_per_m2": 1.37, "asymmetry": 0.0, "isotope": "137Ba", "quadrupole_coupling_size_MHz": 7.83, "highest_NQR_line_MHz": 3.91}, "Ba3": {"Vzz_1e21_V_per_m2": -4.2, "asymmetry": 0.0, "isotope": "137Ba", "quadrupole_coupling_size_MHz": 24.0, "highest_NQR_line_MHz": 12.0}, "Ba4": {"Vzz_1e21_V_per_m2": 1.64, "asymmetry": 0.0, "isotope": "137Ba", "quadrupole_coupling_size_MHz": 9.34, "highest_NQR_line_MHz": 4.67}, "Nb1": {"Vzz_1e21_V_per_m2": 6.89, "asymmetry": 0.0, "Vzz_axis": "along c", "isotope": "93Nb", "quadrupole_coupling_size_MHz": 53.3, "highest_NQR_line_MHz": 8.89}, "Nb2": {"Vzz_1e21_V_per_m2": 1.28, "asymmetry": 0.0, "Vzz_axis": "along c", "isotope": "93Nb", "quadrupole_coupling_size_MHz": 9.87, "highest_NQR_line_MHz": 1.64}, "Nb3": {"Vzz_1e21_V_per_m2": 2.76, "asymmetry": 0.0, "Vzz_axis": "along c", "isotope": "93Nb", "quadrupole_coupling_size_MHz": 21.4, "highest_NQR_line_MHz": 3.56}, "O1": {"Vzz_1e21_V_per_m2": -2.41, "asymmetry": 0.34, "isotope": "17O", "quadrupole_coupling_size_MHz": 1.49, "highest_NQR_line_MHz": 0.437}, "O2": {"Vzz_1e21_V_per_m2": 1.23, "asymmetry": 0.34, "isotope": "17O", "quadrupole_coupling_size_MHz": 0.761, "highest_NQR_line_MHz": 0.223}, "O3": {"Vzz_1e21_V_per_m2": -4.17, "asymmetry": 0.18, "isotope": "17O", "quadrupole_coupling_size_MHz": 2.58, "highest_NQR_line_MHz": 0.769}, "O4": {"Vzz_1e21_V_per_m2": 0.61, "asymmetry": 0.04, "isotope": "17O", "quadrupole_coupling_size_MHz": 0.379, "highest_NQR_line_MHz": 0.114}}}, "ground_state": {"method": "r²SCAN", "program": "dft", "energy_above_hull_meV_per_atom": 84, "magnetic_order": "ferromagnetic", "kind_of_order_is_decided_in_this_method": false}, "notes_on_the_results": {"notes": ["By Löwdin's projections, Nb1's d orbitals hold 3.12 electrons, and dxy + dx²−y² − (dxz + dyz)/2 − dz² is +0.11, with z along the axis of Vzz; Nb2's d orbitals hold 3.15 electrons, and dxy + dx²−y² − (dxz + dyz)/2 − dz² is +0.04, with z along the axis of Vzz; Nb3's d orbitals hold 3.06 electrons, and dxy + dx²−y² − (dxz + dyz)/2 − dz² is +0.02, with z along the axis of Vzz. These counts move charge from anions to cations, so they compare only between sites with like neighbours, and to about 0.03 electron. A positive imbalance makes Vzz more positive, but uneven p orbitals, which aren't counted, often outweigh it.", "At Ba1, Ba2, Ba3, Ba4, O1, O2, O3 and O4, a coarser mesh of k-points may change the gradient by up to a quarter, or by 0.04 × 10²¹ V/m² where it is small.", "The remaining notes are on the crystal's structure and ground state.", "The magnetic order is undecided, since a rougher run with opposed spins, which are slight within the atomic spheres, ended near or below parallel spins and wasn't followed up.", "The ground state's Fermi level lies about 0.2 eV below a gap of about 3.3 eV, with 2 holes between them for every 38 atoms."]}, "run_times": {"this_property": ["r²SCAN single point with electric field gradients, 2 runs (38 atoms, spin-polarised): 75 s (147 k-points) and 1.8 min (243 k-points) on 16 vCPUs (AMD EPYC).", "r²SCAN single point (38 atoms, 243 k-points, spin-polarised): 2.2 min on 16 vCPUs (AMD EPYC).", "Together these used 84 vCPU-minutes."]}}